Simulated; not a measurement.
{"formula": "AuRhF6", "space_group": "R-3", "property": "relaxed structure and formation energy", "method": {"name": "r²SCAN", "program": "dft", "known_error": "On oxides and halides in our tests, it missed measured formation enthalpies by 0.07 eV per atom and volumes by 1% on average. Its competing phases and elements may have used any of our builds. Put on one zero, their energies agreed within 0.13 meV per atom in nine of ten, but about one magnetic run in fifty ended in another state."}, "notes": ["A learned potential took the relaxation's first steps, and DFT finished it. No distortion of lower symmetry was looked for, except any that an order of spins or orbitals brings, so the crystal may be unstable against one.", "The values with spin–orbit coupling rest on a further run, with no atom moved and the spins started along c. All the others leave it out.", "The hull is built from a list of measured and predicted phases of these elements, in the same method. Most of those were relaxed by a learned potential and then loosely by DFT, which in a few left the potential's cell as it was.", "In our tests the cohesive energies of 22 transition metals missed by 0.4 eV per atom on average, and a compound carries its elements' errors in proportion.", "The formation energy is relative to fcc Au, fcc Rh and F₂ molecules.", "Our list of phases has no other structure of this formula, so none was compared.", "The magnetic orders were compared without spin–orbit coupling, which is strong on Rh, and can change which is lowest.", "r²SCAN can choose the wrong magnetic order, or give one to a crystal that really has none."], "caution": "Some of these results are doubtful; see the notes after them.", "structure": {"cell": {"a": 5.013, "c": 14.342}, "sites": [["Au", "3a", 0, 0, 0], ["Rh", "3b", 0, 0, 0.5], ["F", "18f", 0.0126, 0.3225, 0.4212]], "relaxed_in": "r²SCAN", "before_relaxation": {"source": "a calculated one, made by putting other elements into a structure from the Materials Project or the Crystallography Open Database and relaxing it with the learned potential PET-OMat", "space_group": "R-3", "cell": {"a": 5.169, "c": 14.596}, "sites": [["Au", "3a", 0, 0, 0], ["Rh", "3b", 0, 0, 0.5], ["F", "18f", 0.0107, 0.3111, 0.4225]]}}, "values": {"formation_energy_eV_per_atom": -1.431, "energy_above_hull_meV_per_atom": 51, "cohesive_energy_eV_per_atom": 3.2, "band_gap_eV": 0.51, "gap_is_direct": true, "least_direct_gap_eV": 0.51, "density_g_per_cm3": 6.61, "volume_Å3_per_atom": 13.0, "magnetic_order": "ferromagnetic", "kind_of_order_is_decided_in_this_method": true, "net_moment_μB_per_formula_unit": 2.0, "formation_energy_with_spin_orbit_eV_per_atom": -1.441, "band_gap_with_spin_orbit_eV": 0.52, "dimensions_of_bonding": 3, "is_polar": false, "nearest_neighbours_Å": {"Rh–F": 1.95, "Au–F": 2.17}, "neighbours": {"Au": "6 F at 2.17 Å [AuF₆ octahedron]", "Rh": "6 F at 1.95 Å [RhF₆ octahedron]", "F": "1 Rh at 1.95 Å and 1 Au at 2.17 Å (Rh–F–Au 132°)"}, "shortest_distances_of_other_pairs_Å": {"Au–Rh": 3.75}, "lowest_mixture_of_other_formulas": [{"formula": "AuF3", "space_group": "P6_122", "share_of_atoms": 0.5, "formation_energy_eV_per_atom": -1.152, "structure_is_from": "the Materials Project"}, {"formula": "RhF3", "space_group": "R-3c", "share_of_atoms": 0.5, "formation_energy_eV_per_atom": -1.811, "structure_is_from": "the Materials Project"}], "energy_above_that_mixture_meV_per_atom": 51}, "notes_on_the_results": {"notes": ["Through its 6 F, Au shares corners with 6 Rh. Through its 6 F, Rh shares corners with 6 Au.", "The band gap is direct, at the zone-boundary point k = (0.5, 0, 0.5). Both edges of the gap belong to the minority spin. Here k is in the reciprocal axes of the conventional cell.", "Without a U, the gap in r²SCAN of a compound with moments on an open d shell can be several times too narrow."]}, "run_times": {"relaxation_and_ground_state": ["r²SCAN single point, 7 runs: from 7 s (8 atoms, 98 k-points, spin-polarised) to 19 s (8 atoms, 432 k-points, spin-polarised) on 4 vCPUs (AMD EPYC), summing to 88 s.", "r²SCAN single point, 8 runs (spin-polarised): from 10 s (16 atoms, 100 k-points, light settings) to 33 s (32 atoms, 128 k-points) on 16 vCPUs (AMD EPYC), summing to 2.5 min.", "r²SCAN relaxation (8 atoms, 196 k-points, spin-polarised, 7 steps): 10 s on 16 vCPUs (AMD EPYC).", "r²SCAN single point (8 atoms, 200 k-points, spin-polarised, light settings): 14 s on 4 vCPUs (AMD EPYC).", "r²SCAN single point with band energies, 3 runs (8 atoms, 8×8×8 k-mesh, spin-polarised): from 10 s (bands at 67 k-points) to 16 s (bands at 246 k-points) on 16 vCPUs (AMD EPYC), summing to 37 s.", "r²SCAN single point with band energies (8 atoms, 5×5×5 k-mesh, bands at 16 k-points, spin-polarised): 10 s on 4 vCPUs (AMD EPYC).", "r²SCAN+SOC single point with band energies (8 atoms, 5×5×5 k-mesh, bands at 16 k-points): 18 s on 16 vCPUs (AMD EPYC).", "Together these used 65 vCPU-minutes."]}}